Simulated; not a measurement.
{"formula": "CuF2", "space_group": "P2_1/c", "property": "relaxed structure and ground state", "method": {"name": "PBEsol", "program": "dft", "in_general": "The crystal is relaxed with density functional theory in a plane-wave PAW code, using PBEsol, a GGA functional, with spin. DFT starts from a learned potential's guess (PET-MAD or PET-OMat) where that lies near the starting structure, and from the starting structure too where the guess goes far. A few collinear magnetic orders are tried wherever a moment survives, and the relaxation keeps the starting symmetry unless such an order lowers it. All this is at 0 K, for perfectly ordered crystals, without zero-point energy, spin–orbit coupling, a Hubbard U or long-range dispersion forces."}, "values": {"volume_Å3_per_atom": 11.53, "density_g_per_cm3": 4.88, "formation_energy_eV_per_atom": -1.479, "band_gap_eV": 0.48, "least_direct_gap_eV": 0.72, "magnetic_order": "antiferromagnetic", "net_spin_moment_μB_per_formula_unit": 0.0, "largest_atomic_spin_moment_μB": 0.59}, "structure": {"cell": {"a": 3.312, "b": 4.553, "c": 5.294, "beta": 119.97}, "sites": [["Cu", "2a", 0, 0, 0], ["F", "4e", 0.2453, 0.2019, 0.7904]], "relaxed_in": "PBEsol", "starting_structure": "a measured one from the Crystallography Open Database", "before_relaxation": {"space_group": "P2_1/c", "cell": {"a": 3.309, "b": 4.569, "c": 5.362, "beta": 121.11}, "sites": [["Cu", "2a", 0, 0, 0], ["F", "4e", 0.2558, 0.2032, 0.7951]]}}, "measured": ["Measured at an unlisted temperature: a = 3.309 Å, b = 4.569 Å, c = 5.362 Å and β = 121.11° (Fischer et al., Journal of Physics and Chemistry of Solids 35, 1683, 1974; COD 1533167). The relaxed volume is 0.4% smaller. In the measured cell, the relaxed fractional coordinates put every atom within 0.04 Å of its measured place."], "notes_on_the_results": {"notes": ["Relaxed CuF₂: space group P2_1/c, 6 atoms in the primitive cell, 11.53 Å³ per atom, 4.88 g/cm³", "Neighbours: Cu has 6 F (2 at 1.90, 2 at 1.91 and 2 at 2.36 Å) [CuF₆ octahedron, uneven bonds, angles 79 to 101°]. F has 3 Cu (1 at 1.90, 1 at 1.91 and 1 at 2.36 Å, the nearest two 133° apart). The shortest Cu–Cu distance is 3.31 Å.", "The strongest bonds, judged by their lengths, form a three-dimensional network, which would be layers without the Cu–F bonds of 2.36 Å or more.", "Formation energy: −1.479 eV per atom, from fcc Cu (space group Fm-3m) and F₂ molecules.", "Magnetism: antiferromagnetic, with no net moment. Spins are opposed in all of the Cu–Cu pairs at 3.31 Å and in all at 3.49 Å. The spins form alternating (1 0 −2) layers, 2.5 Å apart. The moments within atomic spheres, whose radii are about 0.4 of each atom's shortest bond and so grow with it, are Cu ±0.59 μB.", "This is the lowest state found from 18 collinear starts. On one structure close to the final one, rougher runs with fewer k-points give the states these energies in meV per Cu, by the share of Cu–Cu pairs that are opposed: this order (all at 3.31 Å and all at 3.49 Å), −43; none at 3.31 Å and all at 3.49 Å, −31; none at 3.31 Å and half at 3.49 Å, −19.5; all at 3.31 Å and half at 3.49 Å, −13.1; parallel, 0. With each relaxed and with the full k-points, this state lies 23 meV per Cu below parallel spins. The list leaves out further states, from +15.1 up. In the list, the state at 0 is a metal.", "Band gap (PBEsol): 0.48 eV, indirect. The least direct gap is 0.72 eV. That is in the zone of the magnetic cell, which is twice as large as the crystal's primitive cell and folds its bands."]}, "run_times": {"this_calculation": ["PBEsol single point, 25 runs: from 5 s (6 atoms, 126 k-points, spin-polarised) to 12 s (12 atoms, 150 k-points, spin-polarised, light settings) on 4 vCPUs (AMD EPYC), summing to 3.3 min.", "PBEsol single point, 6 runs (spin-polarised): from 7 s (24 atoms, 80 k-points, light settings) to 35 s (24 atoms, 320 k-points) on 16 vCPUs, summing to 93 s.", "PBEsol relaxation, 14 runs (spin-polarised): from 7 s (12 atoms, 144 k-points, 2 steps) to 48 s (24 atoms, 144 k-points, 8 steps) on 16 vCPUs, summing to 4.7 min.", "PBEsol relaxation (6 atoms, 540 k-points, 8 steps): 13 s on 4 vCPUs (AMD EPYC).", "PBEsol single point with band energies, 3 runs (12 atoms, 294 k-points, spin-polarised): from 9 s (bands at 63 k-points) to 26 s (bands at 44 k-points) on 16 vCPUs, summing to 49 s.", "Together these used 2.1 vCPU-hours."]}}